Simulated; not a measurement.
{"formula": "BaScPuO6", "space_group": "P-31c", "property": "relaxed structure and formation energy", "method": {"name": "r²SCAN", "program": "dft", "known_error": "On compounds of Pa to Cm in our tests, with or without rVV10, it missed over 50 measured formation enthalpies by 0.07 to 0.08 eV per atom and 147 volumes by 2.2% on average."}, "notes": ["A learned potential took the relaxation's first steps, and DFT finished it. No distortion of lower symmetry was looked for, except any that an order of spins or orbitals brings, so the crystal may be unstable against one.", "The values with spin–orbit coupling rest on a further run, with no atom moved and the spins started along c. All the others leave it out. With Pa to Cm we haven't tested the coupling's effect on the formation energy against measurement, and it can differ much between functionals and between programs.", "The hull is built from a list of measured and predicted phases of these elements, in the same method. Most of those were relaxed by a learned potential and then loosely by DFT, which in a few left the potential's cell as it was.", "In our tests the cohesive energies of 22 transition metals missed by 0.4 eV per atom on average, and a compound carries its elements' errors in proportion.", "In our tests the cohesive energies of Th to Cm missed by up to 1 eV per atom.", "The density takes Pu's mass number as 244.", "The formation energy is relative to bcc Ba, hcp Sc (ferromagnetic in r²SCAN, unlike the real metal; the moments lower that metal by about 40 meV per Sc atom), distorted δ-Pu (not its usual form, antiferromagnetic in r²SCAN, unlike the real metal) and O₂ molecules.", "Our list of phases has no other structure of this formula, so none was compared.", "A partly filled 5f shell has several states in r²SCAN, and a calculation can end in one that is up to 0.1 eV per atom above the lowest, with another gap and another ranking of the magnetic orders.", "The moments on plutonium are the spins alone, without the orbital moment, which opposes the spin and is usually as large or larger. The real moments on plutonium, and their order, may be quite different, or they may vanish.", "Plutonium has no stable isotope, so this crystal is radioactive.", "With spin–orbit coupling a gap in r²SCAN is usually too narrow, so it needn't be nearer the real one than the gap without.", "r²SCAN can choose the wrong magnetic order, or give one to a crystal that really has none."], "caution": "Some of these results are doubtful; see the notes after them.", "structure": {"cell": {"a": 5.537, "c": 11.258}, "sites": [["Ba", "2b", 0, 0, 0], ["Sc", "2c", "1/3", "2/3", 0.25], ["Pu", "2d", "2/3", "1/3", 0.25], ["O", "12i", 0.0152, 0.3845, 0.6526]], "relaxed_in": "r²SCAN", "before_relaxation": {"source": "a calculated one from the Alexandria database", "space_group": "P-31c", "cell": {"a": 5.586, "c": 11.395}, "sites": [["Ba", "2b", 0, 0, 0], ["Sc", "2c", "1/3", "2/3", 0.25], ["Pu", "2d", "2/3", "1/3", 0.25], ["O", "12i", 0.015, 0.3849, 0.6528]]}}, "values": {"formation_energy_eV_per_atom": -3.032, "energy_above_hull_meV_per_atom": 58, "cohesive_energy_eV_per_atom": 5.96, "band_gap_eV": 1.96, "gap_is_direct": false, "least_direct_gap_eV": 1.98, "density_g_per_cm3": 5.8, "volume_Å3_per_atom": 16.61, "magnetic_order": "ferromagnetic", "kind_of_order_is_decided_in_this_method": false, "net_moment_μB_per_formula_unit": 1.0, "formation_energy_with_spin_orbit_eV_per_atom": -3.105, "band_gap_with_spin_orbit_eV": 1.57, "dimensions_of_bonding": 3, "is_polar": false, "nearest_neighbours_Å": {"Pu–O": 2.0, "Sc–O": 2.11, "Ba–O": 2.7}, "neighbours": {"Ba": "6 O at 2.70 Å [BaO₆ octahedron, angles 84 to 96°]", "Sc": "6 O at 2.11 Å [ScO₆ octahedron, angles 75 to 95°]", "Pu": "6 O at 2.00 Å [PuO₆ octahedron, angles 80 to 95°]", "O": "1 Pu at 2.00 Å, 1 Sc at 2.11 Å and 1 Ba at 2.70 Å"}, "shortest_distances_of_other_pairs_Å": {"Sc–Pu": 3.2}, "lowest_mixture_of_other_formulas": [{"formula": "BaPuO4", "space_group": "Pbcm", "share_of_atoms": 0.667, "formation_energy_eV_per_atom": -3.025, "structure_is_by_analogy": true}, {"formula": "Sc2O3", "space_group": "Ia-3", "share_of_atoms": 0.278, "formation_energy_eV_per_atom": -3.857, "structure_is_from": "the Materials Project"}, {"formula": "O2", "space_group": "C2/m", "share_of_atoms": 0.056, "formation_energy_eV_per_atom": -0.028, "structure_is_from": "the Materials Project"}], "energy_above_that_mixture_meV_per_atom": 58}, "notes_on_the_results": {"notes": ["The lowest orders that were compared lie within 1 meV per magnetic atom of each other, so in this method the crystal would order only below about 10 K, if at all, unless other pairs of spins couple more strongly.", "Through its 6 O, Ba shares corners with 6 Sc and 6 Pu. Through its 6 O, Sc shares edges with 3 Pu, and corners with 6 Ba. Through its 6 O, Pu shares edges with 3 Sc, and corners with 6 Ba.", "The magnetic order is undecided, since the lowest states are too close to rank with confidence.", "The gap depends on the order: in r²SCAN and on the same k-points, another state, with opposed spins and no net moment, has a gap that is 0.08 eV wider.", "The band gap is indirect, from Γ to M. Both edges of the gap belong to the majority spin. The least direct gap within one spin lies at Γ. r²SCAN puts the filled 5f levels of plutonium too high and the empty ones too low, so the real gap may be much wider than r²SCAN's, as it was by 1.5 to 2 eV in our tests of three dioxides."]}, "run_times": {"relaxation_and_ground_state": ["The learned potential PET-OMat, first guess at the structure, which DFT may not use (18 atoms): 10 s on 4 vCPUs (AMD EPYC).", "r²SCAN single point, 4 runs (18 atoms, 32 k-points): from 4 s (light settings) to 14 s (spin-polarised) on 4 vCPUs (AMD EPYC), summing to 41 s.", "r²SCAN single point, 12 runs (spin-polarised): from 13 s to 53 s (both of those: 36 atoms, 16 k-points, light settings) on 16 vCPUs (Intel Xeon), summing to 6.0 min.", "r²SCAN relaxation (18 atoms, 32 k-points, spin-polarised, 5 steps): 39 s on 16 vCPUs (Intel Xeon).", "r²SCAN single point with band energies, 2 runs (18 atoms, 196 k-points, spin-polarised): 16 s (bands at 9 k-points) and 19 s (bands at 36 k-points) on 16 vCPUs (Intel Xeon).", "r²SCAN single point with band energies (18 atoms, 32 k-points, bands at 9 k-points, spin-polarised): 16 s on 4 vCPUs (AMD EPYC).", "r²SCAN+SOC single point with band energies, 2 runs (18 atoms, 32 k-points): 78 s (bands at 9 k-points) and 8.6 min (with a search for the band edges over many further k-points) on 16 vCPUs (Intel Xeon).", "Together these used 4.6 vCPU-hours."]}}